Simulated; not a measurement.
{"formula": "Ni6AlAs", "space_group": "P4/mmm", "property": "plasma frequency and Fermi velocity", "method": {"name": "r²SCAN", "program": "The DFT code and BoltzTraP2 26.3.1", "known_error": "In our tests on 28 metals, its plasma frequencies missed the measured ones by 13% in the median and were mostly too high, most of all in the magnets Fe and FeSn, at 1.7 and 2.6 times the measured."}, "notes": ["BoltzTraP2 interpolated the bands from 784 irreducible k-points. The sums over the Fermi surface are at 300 K, without spin–orbit coupling. The plasma frequency is Drude's, unscreened. All electrons are taken to have one mean free path λ, which isn't calculated. Correlations that make electrons heavier are left out.", "These are the figures of the magnetic order that is given, and can change much with that order."], "caution": "The crystal's structure or ground state is in some doubt; see the notes after the results.", "values": {"plasma_frequency_eV": 1.92, "rms_fermi_velocity_1e5_m_per_s": 1.58, "resistivity_times_mean_free_path_1e-16_ohm_m2": 26.4, "lowest_plasma_frequency_eV": 1.49, "highest_plasma_frequency_eV": 2.1, "resistivity_times_mean_free_path_along_best_axis_1e-16_ohm_m2": 22.6, "resistivity_times_mean_free_path_along_worst_axis_1e-16_ohm_m2": 39.7}, "structure": {"cell": {"a": 3.523, "c": 7.105}, "sites": [["Ni", "1a", 0, 0, 0], ["Ni", "1b", 0, 0, 0.5], ["Ni", "4i", 0, 0.5, 0.2504], ["Al", "1c", 0.5, 0.5, 0], ["As", "1d", 0.5, 0.5, 0.5]], "relaxed_in": "r²SCAN", "starting_structure": "a calculated one, made by putting other elements into a structure from the Materials Project or the Crystallography Open Database and relaxing it with the learned potential PET-OMat"}, "ground_state": {"method": "r²SCAN", "program": "dft", "energy_above_hull_meV_per_atom": 28, "magnetic_order": "antiferromagnetic", "kind_of_order_is_decided_in_this_method": false}, "notes_on_the_results": {"notes": ["The plasma frequency is 2.10 eV in the ab plane and 1.49 along c, with a root mean square of 1.92. On their own k-mesh, these sums have 0.62 states per eV and atom at the Fermi level.", "The resistivity times λ is 22.6 × 10⁻¹⁶ Ω m² in the ab plane and 39.7 along c, with a harmonic mean of 26.4.", "The remaining notes are on the crystal's structure and ground state.", "The magnetic order is undecided, since the lowest states are too close to rank with confidence. Only some starts reach its moments, and DFT often gives such a metal moments that the real one lacks, so this one's may not be real."]}, "run_times": {"this_property": ["r²SCAN single point with band energies, 9 runs (16 atoms, 484 k-points, spin-polarised): from 28 s (bands at 57 k-points) to 64 s (bands at 320 k-points) on 16 vCPUs (AMD EPYC), summing to 7.2 min.", "BoltzTraP2, band interpolation and Boltzmann transport, 4 runs (16 atoms, 24 bands): from 5 s (57 irreducible k-points) to 11 s (784 irreducible k-points) on 4 vCPUs (Intel Xeon), summing to 28 s.", "Together these used 2.0 vCPU-hours."]}}